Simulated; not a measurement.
{"formula": "C9H16N3O5P", "space_group": "P-1", "property": "refractive index and optical absorption", "method": {"name": "r²SCAN+rVV10 by independent particles, moved to HSE06's gap, without excitons, local fields, phonons or spin–orbit coupling", "program": "dft", "known_error": "In our tests on three crystals of molecules or rare-gas atoms the refractive index was 6 to 9% too high, partly because their relaxed cells are denser than the measured ones."}, "notes": ["Local fields, which are strong in a molecule or a molecular ion, would lower the index most along its bonds, and can halve the birefringence, though they hardly changed a carbonate's.", "The onsets rest on HSE06's gap, which is too narrow in such crystals, and leave out excitons, which lower a real edge and so take back much of that error, or reverse it. In our two tests, that gap lay 0.3 and 0.4 eV above the measured edge of absorption.", "Coordinates of k are in the reciprocal axes of the conventional cell.", "The remaining notes are on the crystal's structure and ground state.", "In a crystal of molecules, the gap in r²SCAN+rVV10 was typically 35 to 45% narrower than by G₀W₀ in our tests."], "structure": {"cell": {"a": 7.678, "b": 8.773, "c": 9.832, "alpha": 115.37, "beta": 94.52, "gamma": 97.64}, "sites": [["C", "2i", 0.0637, 0.295, 0.4903], ["C", "2i", 0.1887, 0.9997, 0.0496], ["C", "2i", 0.2064, 0.242, 0.5671], ["C", "2i", 0.2147, 0.8416, 0.9435], ["C", "2i", 0.2664, 0.0805, 0.4607], ["C", "2i", 0.3133, 0.8362, 0.829], ["C", "2i", 0.3424, 0.141, 0.9334], ["C", "2i", 0.357, 0.6745, 0.7125], ["C", "2i", 0.3766, 0.9891, 0.8232], ["H", "2i", 0.0411, 0.3753, 0.8807], ["H", "2i", 0.0509, 0.8099, 0.5601], ["H", "2i", 0.0172, 0.4066, 0.5711], ["H", "2i", 0.1145, 0.0077, 0.1412], ["H", "2i", 0.1119, 0.3228, 0.3999], ["H", "2i", 0.1609, 0.2269, 0.664], ["H", "2i", 0.1546, 0.9732, 0.4115], ["H", "2i", 0.1579, 0.727, 0.9517], ["H", "2i", 0.2134, 0.335, 0.1521], ["H", "2i", 0.2984, 0.536, 0.8431], ["H", "2i", 0.3188, 0.0975, 0.3671], ["H", "2i", 0.3695, 0.0464, 0.5194], ["H", "2i", 0.391, 0.2622, 0.9324], ["H", "2i", 0.4239, 0.4054, 0.5517], ["H", "2i", 0.4538, 0.9917, 0.7367], ["H", "2i", 0.4727, 0.34, 0.6909], ["P", "2i", 0.2308, 0.588, 0.1496], ["O", "2i", 0.0761, 0.6947, 0.1846], ["O", "2i", 0.191, 0.4558, 0.2179], ["O", "2i", 0.2224, 0.4883, 0.9777], ["O", "2i", 0.4017, 0.7129, 0.2313], ["O", "2i", 0.4121, 0.6672, 0.596], ["N", "2i", 0.2509, 0.1469, 0.0453], ["N", "2i", 0.335, 0.5386, 0.7441], ["N", "2i", 0.3695, 0.3819, 0.6353]], "relaxed_in": "r²SCAN+rVV10", "starting_structure": "a measured one from the Crystallography Open Database"}, "values": {"refractive_index_at_long_wavelengths": 1.67, "electronic_permittivity": 2.77, "refractive_index_at_589_nm": 1.69, "refractive_index_at_589_nm_by_polarisation": {"at 35° from a": 1.55, "at 30° from c": 1.75, "nearly perpendicular to the ac plane": 1.77}, "birefringence_at_long_wavelengths": 0.202, "birefringence_at_589_nm": 0.227, "abbe_number": 32, "onset_of_direct_absorption_at_1_per_μm_eV": 4.38, "onset_above_band_gap_eV": 0.05, "onset_of_direct_absorption_at_10_per_μm_eV": 4.88, "direct_absorption_at_589_nm_per_μm": 0, "efficiency_of_an_ideal_solar_cell_0.5_μm_thick_by_direct_absorption_percent": 0.0}, "ground_state": {"method": "r²SCAN+rVV10", "program": "dft", "energy_above_hull_meV_per_atom": 174, "magnetic_order": "none"}, "notes_on_the_results": {"notes": ["Every transition is moved up by 0.93 eV, which makes the least direct gap 4.35 eV, as in HSE06. That is also its band gap, to within 0.02 eV.", "The transition across r²SCAN+rVV10's least direct gap, at the zone-boundary point k = (0.5, 0, −0.5), is weak: its Kane energy 2|p|²/m is 0.04 eV, as a mean over polarisations. The first transition at that point whose mean Kane energy is 1 eV or more lies 1.41 eV higher.", "Some polarisation reaches 1 per μm at 4.35 eV, and at 4.68 eV all of them do, a spread of 0.33 eV. The first polarisation lies at 10° from b and the last nearly perpendicular to the bc plane, 81° apart. In between, the strongest absorption falls back to 0.79 per μm, at 4.54 eV.", "Up to 11 eV, the mean ε₂, smoothed by 0.1 eV, has peaks of 1.5 at 5.4 eV, 2.9 at 6.0 eV and 1.1 at 7.4 eV.", "The remaining notes are on the crystal's structure and ground state.", "Its volume ends 7% smaller than in the measured structure from which it began. The calculation leaves out thermal and zero-point expansion."]}, "run_times": {"this_property": ["HSE06 single point with band energies (68 atoms, 12 k-points, bands at 7 k-points): 35 s on 16 vCPUs (Intel Xeon).", "r²SCAN+rVV10 single point with independent-particle optics (68 atoms, 36 k-points, 253 bands, k·p interpolation between the k-points): 73 s on 16 vCPUs (Intel Xeon).", "r²SCAN+rVV10 single point with independent-particle optics (68 atoms, 36 k-points, 1 k-point for the optics, 92 empty bands): 46 s on 16 vCPUs (Intel Xeon).", "Together these used 41 vCPU-minutes."]}}